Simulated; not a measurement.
{"material": "amorphous La₆₁Al₂₉Ba₁₀ oxynitride with 31% N", "nominal_atomic_percent": {"Al": 12.86, "Ba": 4.43, "La": 27.05, "N": 17.26, "O": 38.41}, "how_its_cells_were_made": "The learned potential PET-MAD-S 1.6 cooled 6 melts of about 98 atoms (starting temperature 3700 to 4100 K) at 82 to 90 K/ps, with its pressure corrected to DFT's, to 45% of their starting temperature, and then to 300 K in a few ps. VASP, in r²SCAN+rVV10 without spin, then relaxed each glass's atoms and volume at 0 K. Springs kept the hot anions from pairing. So fast a quench leaves more disorder than a real glass has, and the composition may really crystallise or unmix.", "cell": "Number 3 of 6. One cell's values scatter about the glass's.", "atoms_in_the_cell": {"Al": 13, "Ba": 4, "La": 26, "N": 17, "O": 37}, "structure": {"method": "A learned potential's quench, last relaxed in r²SCAN+rVV10 by our DFT code.", "cubic_cell_side_angstrom": 11.705, "positions_angstrom": {"Al": [[9.47, 1.52, 8.72], [3.08, 5.82, 8.71], [1.78, 10.17, 5.1], [11.48, 2.45, 1.1], [6.82, 11.01, 3.4], [0.29, 7.27, 9.65], [7.94, 9.21, 5.63], [3.39, 2.63, 8.8], [9.64, 2.83, 6.47], [4.21, 10.15, 10.45], [0.42, 5.66, 0.58], [8.52, 0.57, 5.81], [8.92, 8.78, 2.72]], "Ba": [[2.8, 10.71, 1.84], [4.71, 0.09, 6.73], [7.13, 10.33, 8.72], [5.67, 1.13, 0.11]], "La": [[1.05, 5.17, 6.64], [6.08, 9.03, 1.13], [2.74, 2.91, 0.57], [0.96, 11.7, 10.28], [2.29, 8.73, 7.79], [2.47, 6.58, 3.33], [7.87, 2.05, 2.93], [4.91, 8.71, 4.46], [5.56, 6.96, 7.26], [3.49, 6.72, 0.0], [5.79, 5.12, 2.2], [8.01, 6.14, 4.63], [11.1, 3.81, 3.83], [0.48, 1.11, 6.74], [9.19, 5.93, 7.86], [11.13, 8.02, 4.77], [8.9, 3.43, 11.59], [11.5, 8.67, 0.85], [0.26, 3.9, 9.78], [10.41, 9.44, 7.89], [2.89, 2.32, 3.89], [6.16, 4.1, 9.52], [8.53, 7.03, 11.14], [9.18, 11.53, 0.28], [6.34, 3.09, 6.11], [11.16, 0.18, 3.26]], "N": [[7.49, 9.23, 3.78], [10.76, 2.89, 7.97], [8.56, 1.47, 10.35], [3.08, 6.59, 7.02], [6.88, 3.45, 0.91], [6.87, 5.12, 7.41], [1.32, 7.02, 1.44], [7.49, 11.63, 1.79], [9.05, 7.77, 6.08], [0.56, 2.15, 11.19], [9.92, 1.7, 1.65], [0.47, 9.9, 6.36], [11.53, 6.86, 7.9], [7.04, 0.58, 4.71], [11.02, 6.48, 11.02], [8.28, 1.77, 7.23], [10.07, 1.58, 5.05]], "O": [[1.01, 3.13, 5.34], [5.77, 6.62, 4.88], [0.31, 9.09, 9.85], [6.39, 6.78, 0.49], [3.16, 11.47, 10.96], [8.79, 8.93, 0.93], [4.04, 2.89, 10.44], [1.73, 8.93, 3.84], [5.01, 2.55, 8.07], [0.46, 5.88, 4.5], [6.35, 9.19, 6.46], [5.93, 10.41, 10.9], [9.61, 4.46, 5.72], [4.4, 7.5, 2.37], [9.47, 7.11, 3.04], [4.37, 2.19, 5.43], [8.8, 10.6, 6.37], [8.35, 5.03, 9.95], [2.09, 6.94, 9.69], [11.21, 4.27, 1.29], [1.78, 4.87, 11.44], [4.64, 5.9, 9.51], [4.21, 9.76, 8.75], [5.15, 10.42, 2.94], [3.75, 1.37, 1.96], [0.83, 2.2, 2.5], [8.51, 8.21, 9.2], [0.16, 10.94, 0.77], [7.02, 4.06, 3.93], [2.23, 1.36, 8.35], [10.65, 0.09, 8.63], [10.45, 9.64, 3.05], [2.41, 4.16, 8.55], [3.86, 8.92, 11.66], [3.49, 4.53, 2.36], [1.63, 0.13, 4.47], [3.33, 9.88, 5.89]]}}, "density": {"method": "The volume that VASP's r²SCAN+rVV10 gave after the learned potential's quench.", "known_error": "It was 4% from the measured density (root mean square) in 45 oxide glasses and dense films.", "g_per_cm3": 5.53}, "thermal_conductivity": {"method": "Calculated by the harmonic theory of Allen and Feldman, in r²SCAN+rVV10 without spin, by our plane-wave PAW DFT code. That relaxed the cell's atoms again at its volume, to 0.003 eV/Å, and found its force constants by perturbation theory, at 500 eV and Γ. They were interpolated to 4×4×4 wavevectors, with the long-ranged forces of the Born charges. A mode's diffusivity sums its couplings to the others by the heat flux, and we gave that sum's delta function a Gaussian's standard deviation of 0.94 meV, which is four spacings of the lower half of the modes. The modes have Bose–Einstein statistics, and the structure is frozen at every temperature. Anharmonicity, the long free paths of sound waves, any electrons' heat and a film's interfaces are left out.", "known_error": "It usually reads low, and it failed its check on films. For about 55 bulk oxide glasses at room temperature, it gave a median 0.8 of the measured value, and 0.65 to 1.1 for eight in ten. About a quarter of those were measured as diffusivities, which we multiplied by our own heat capacities. For 19 oxide and nitride films the median was 0.8 too, but that range was 0.5 to 1.6, and it predicted the changes between one laboratory's films no better than assuming none. In–Zn and In–Ga–Zn oxides read 0.45 to 0.75, and no oxide of Hf or Zr could be checked. Other temperatures are nearly unchecked, and the cold values can be much lower still, as Si₃N₄'s was at 100 K.", "at_300_k_w_per_m_k": 0.683, "along_x_y_and_z_at_300_k_w_per_m_k": [0.644, 0.707, 0.699], "by_temperature_w_per_m_k": {"100 K": 0.386, "150 K": 0.507, "200 K": 0.589, "250 K": 0.645, "300 K": 0.683, "400 K": 0.73, "500 K": 0.755, "600 K": 0.77}}, "dielectric_response": {"method": "Perturbation theory in r²SCAN+rVV10 by our DFT code, on a shifted 2×2×2 mesh, with the ions' part from the harmonic modes at Γ. One soft mode can dominate that part in a cell.", "known_error": "These weren't themselves checked against measurements. In 356 oxide cells both constants were a median 2% above those of a method in VASP, whose static constant erred by about 25% against measured oxides. That one was 1.6 to 1.8 times too high for five of nine films with much La or Zr, and only 0.4 to 0.6 of the four highest measured constants, those of Nb₂O₅, SrTa₂O₆, LaLuO₃ and a bismuth borate.", "electronic_dielectric_constant": 4.67, "static_dielectric_constant": 23.7, "mean_born_charges_e": {"Al": 2.47, "Ba": 2.84, "La": 3.92, "N": -3.01, "O": -2.55}}, "run_times": ["r²SCAN+rVV10 relaxation, perturbation theory with a field and Allen–Feldman sums in our DFT code (97 atoms): 567 s on 16 vCPUs (AMD EPYC)."]}